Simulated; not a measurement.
{"formula": "ZrIrPdIn", "space_group": "F-43m", "property": "Bader charges", "method": {"name": "r²SCAN, with Bader's analysis of the density", "program": "our DFT code", "known_error": "In our tests on over 100 crystals, our DFT code's and VASP's mean charges of an element differed by 0.01 e in the median, and by about 0.3 e at most, in perchlorates, where our DFT code's match a calculation with all the electrons."}, "notes": ["A Bader charge is not an oxidation state: in a salt it's usually smaller, and in an alloy it also counts how the atoms share the space.", "Our own script averages the atoms' charges, and gives any maximum of the density on a bond between two like atoms of a non-metal or metalloid to those atoms.", "Electrons between the atoms, as in an electride, count as an atom's unless the density has a maximum there.", "The values leave out spin–orbit coupling."], "structure": {"cell": {"a": 6.545}, "sites": [["Zr", "4a", 0, 0, 0], ["Ir", "4c", 0.25, 0.25, 0.25], ["Pd", "4d", 0.75, 0.75, 0.75], ["In", "4b", 0.5, 0.5, 0.5]], "relaxed_in": "r²SCAN", "starting_structure": "a calculated one from the Alexandria database"}, "values": {"mean_charges_e": {"Zr": 1.76, "Ir": -1.55, "Pd": -0.75, "In": 0.54}, "mean_basin_volumes_Å3": {"Zr": 12.8, "Ir": 23.0, "Pd": 18.4, "In": 15.8}}, "ground_state": {"method": "r²SCAN", "program": "our DFT code", "energy_above_hull_meV_per_atom": 51, "magnetic_order": "none"}, "run_times": {"this_property": ["Our DFT code, r²SCAN single point with Bader charges (4 atoms, 14×14×14 k-mesh): 13 s on 4 vCPUs (AMD EPYC)."]}}